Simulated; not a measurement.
{"formula": "BaAg2GeSe4", "space_group": "I222", "property": "point defect", "of": {"defect": "La on Ba's site"}, "method": {"name": "DD-RSH-CAM supercell at one k-point, with the atoms held where r²SCAN+rVV10 left them after a search in PBEsol, and corrected for its size", "program": "VASP 6.6.1, with our DFT code for the band gap and the permittivities, and pydefect 0.10.1 for the correction", "known_error": "Seventeen donors' levels were 0.19 eV from measured ones on average, but the six deeper than 0.1 eV were 0.4 off and the worst 1.7."}, "notes": ["Those differ slightly, which adds to the error of any difference between the runs, and can by itself fail a check.", "Charges from +1 to −1 were calculated, in a supercell of 48 atoms whose images lie 11.0 Å apart. There, at one mean-value k-point, away from Γ, VASP relaxed nine defect structures with PBEsol, and then, with r²SCAN+rVV10, the best at each charge that the defect held. A relaxation stops, often at its first step in the second functional, once it is predicted to gain under 4 meV more in the first or 8 meV in the second, and that gain is counted. One that runs out of steps may have up to 50 meV left. The size correction (after Kumagai and Oba) uses a static permittivity of 10.3 to 14.1 by axis, from our DFT code's perturbation theory with r²SCAN. That functional gives this crystal a direct gap of only 0.42 eV, so the permittivity is a rough one, from a coarse k-mesh that avoids the points of high symmetry.", "Where La has a partly filled d or f shell, its levels are less sure, since its structures and spins are r²SCAN's, and a hybrid too can misplace such a shell.", "Only the nearest neighbours are listed, so longer bonds may be left out.", "The remaining notes are on the crystal's structure and ground state.", "r²SCAN+rVV10 puts Cu's and Ag's filled d levels too high, so such a compound's gap is typically 0.6 to 1.1 eV too narrow, and can close."], "caution": "Some of these results are doubtful; see the notes after them.", "values": {"host_band_gap_eV": 1.32, "stable_charges": [1, 0], "further_charges_may_be_stable": true, "transition_levels": [{"charges": "+1/0", "above_valence_band_eV": null, "below_conduction_band_eV": null}]}, "structure": {"cell": {"a": 7.05, "b": 7.276, "c": 8.221}, "sites": [["Ag", "4i", 0, 0, 0.3148], ["Ba", "2b", 0.5, 0, 0], ["Ge", "2d", 0, 0.5, 0], ["Se", "8k", 0.1927, 0.3081, 0.8377]], "relaxed_in": "r²SCAN+rVV10", "starting_structure": "a measured one from the Crystallography Open Database"}, "ground_state": {"method": "r²SCAN+rVV10", "program": "our DFT code", "energy_above_hull_meV_per_atom": 0, "magnetic_order": "none"}, "notes_on_the_results": {"notes": ["VASP then ran DD-RSH-CAM on two of the defect's structures and on the perfect cell, with the atoms held. Those are the states that were stable in r²SCAN or might become so, and the hybrid hasn't tested any other charge. The valence-band top is the perfect cell's highest level, moved by r²SCAN's step from its k-point to the true top, and the gap of 1.3 eV is DD-RSH-CAM's by our DFT code. DD-RSH-CAM's share of exact exchange falls from 100% at short range to 14% at long range, which is the inverse of the crystal's electronic permittivity, and is half way between at 0.4 Å.", "The study in r²SCAN has these doubts. At a charge of −1, but for the move of the conduction-band bottom to HSE06's, electrons are bound hardly more deeply than in the perfect crystal, if at all, and may lie on the host. So that charge isn't counted. Whether a charge more negative than 0 is stable isn't known, since that turns on an energy that this method can't give. The hybrid ran only on its structures, so a level beside a charge of −1 isn't settled here either.", "As the Fermi level rises through the gap, the defect's charge goes from +1 to 0. (+1/0) isn't settled: at a charge of 0, the search for a trapped electron found only one that has at most a quarter of its orbital on any one atom, and whose depth this method can't give. Whatever that state's energy, the charges +1 and −1 cross 1.31 eV above the valence-band top and 0.01 eV below the conduction-band bottom, so the donor level is at least that deep. It isn't known whether the defect can turn negative.", "Counting from the valence-band top, the study from r²SCAN+rVV10's energies, in HSE06's gap of 0.9 eV, has (+1/−1) unsettled at 0.73 eV. Not all of that study's levels are settled.", "At a charge of +1, it has 8 Se at 3.17 to 3.29 Å, 4 Ag at 3.90 to 4.06 Å and 2 Ge at 3.98 to 4.02 Å, where Ba had 8 Se at 3.39 Å, 4 Ag at 3.94 Å and 2 Ge at 4.11 Å."]}, "run_times": {"this_property": ["Our DFT code, r²SCAN DFPT permittivity and Born charges with their ground state (8 atoms, 192 k-points, further k-points of its own for the field's response): 75 s on 16 vCPUs (AMD EPYC).", "Our DFT code, RPA@r²SCAN dielectric matrix at one q-point with its ground state (8 atoms, 4 k-points, 880 empty bands, 150 eV screening cutoff): 21 s on 16 vCPUs (AMD EPYC).", "Our DFT code, DD-RSH-CAM single point (8 atoms, 4×4×4 k-mesh): 58 s on 16 vCPUs (AMD EPYC).", "Our DFT code, DD-RSH-CAM's screened stand-in single point with band energies (8 atoms, 4×4×4 k-mesh, bands at 1 k-point): 73 s on 16 vCPUs (AMD EPYC).", "Our DFT code, r²SCAN single point, 2 runs (8 atoms): 8 s (4×4×4 k-mesh) and 15 s (192 k-points) on 4 vCPUs (AMD EPYC).", "Our DFT code, r²SCAN single point with band energies, 3 runs (8 atoms): from 12 s (108 k-points, bands at 4 k-points) to 30 s (108 k-points, bands at 95 k-points) on 4 vCPUs (AMD EPYC), summing to 55 s.", "Our DFT code, HSE06 single point with band energies (8 atoms, 4×4×4 k-mesh, bands at 1 k-point): 70 s on 16 vCPUs (AMD EPYC).", "Our DFT code, HSE06 single point (8 atoms, 4×4×4 k-mesh): 31 s on 16 vCPUs (AMD EPYC).", "Our DFT code, r²SCAN DFPT permittivity and Born charges with their ground state (8 atoms, 45 k-points): 7.3 min on 4 vCPUs (AMD EPYC).", "Our DFT code, r²SCAN DFPT Γ-point phonons with their ground state (8 atoms, 45 k-points): 8.6 min on 16 vCPUs (AMD EPYC).", "pydefect, finite-size charge corrections, 15 runs: 2 to 3 s each on 4 vCPUs, summing to 32 s.", "Its runs, timed or not, include those on the perfect crystal, and the semilocal search for the defect's structures."]}}